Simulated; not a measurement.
{"formula": "BaF2", "space_group": "Fm-3m", "property": "the elastic constants, and the bulk, shear and Young's moduli", "method": {"name": "small strains, starting from the crystal as relaxed in AM05", "program": "VASP 6.6.1", "run_in": "AM05", "as_run": ["VASP strained the relaxed crystal, in AM05."], "in_general": "The cell is strained slightly along each independent direction, its atoms are relaxed, and the elastic constants are read from the stresses, in the ground state's own method and magnetic order. The moduli are Hill's means for a dense polycrystal at 0 K. They say how a perfect crystal gives at first, and nothing of when it yields or breaks. Our DFT code, VASP or ABINIT gives the forces and stresses, and our own scripts fit the constants to them. Outside our DFT code they also relax the atoms, and they correct VASP's stress for its cutoff."}, "notes": ["VASP strained the relaxed crystal, in AM05."], "structure": {"cell": {"a": 6.178}, "sites": [["Ba", "4a", 0, 0, 0], ["F", "8c", 0.25, 0.25, 0.25]], "relaxed_in": "AM05", "starting_structure": "a measured one from the Crystallography Open Database"}, "values": {"bulk_modulus_in_GPa": 57, "shear_modulus_in_GPa": 25, "Young's_modulus_in_GPa": 65}, "notes_on_the_results": {"notes": ["Elastic constants in GPa (atoms relaxed under strains of about 1%): C₁₁ = 91.1, C₁₂ = 39.4, C₄₄ = 24.5.", "A polycrystal, by Hill's mean: bulk modulus 56.6 GPa, shear modulus 25.0 GPa, Young's modulus 65.5 GPa, Poisson's ratio 0.31."]}, "run_times": {"this_calculation": ["The learned potential PET-OMat, finite-difference Hessian to precondition DFT's relaxation, 2 runs (3 atoms): 14 s each on 4 vCPUs (AMD EPYC).", "VASP, AM05 relaxation in a fixed cell for the elastic constants, 2 runs (3 atoms, 7×7×7 k-mesh, 3 steps): 35 to 41 s each on 16 vCPUs (Intel Xeon).", "Together these used 22 vCPU-minutes."]}}